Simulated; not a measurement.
{"material": "amorphous Ta₀.₇Lu₀.₃O₂.₂ on GaN", "family": "amorphous insulators on GaN and silicon carbide", "design": {"channel": "GaN", "host": "Ta", "guest": "Lu", "share": 0.3, "nitrogen": 0}, "what": "one periodic stack of amorphous Ta₀.₇Lu₀.₃O₂.₂ and GaN(0001), with two interfaces", "formula": "Ga120Lu9Ta21H18N120O75", "method": "Quenched from the melt with the learned potential PET-MAD, and partly relaxed in r²SCAN with the channel's inner planes held. The barriers use this stack's line-up, HSE06 edges for the channel, and dielectric-dependent PBE0 edges for the vibrating glass. The channel is two mirrored halves, whose backs are capped with hydrogen and face each other across a gap.", "check_against_measurements": {"summary": "Barriers for holes were compared with 18 photoemission values from three groups, mostly of simple oxides on GaN. A change of insulator within one group's values was 0.63 eV off, against 1.03 eV for predicting no change, but among the metal oxides alone it was hardly better than predicting no change. Barriers for electrons failed the same check (1.6 eV off, no better than no change), and oxynitrides, the interface's own dipole and the other properties are unchecked.", "properties": {"barrier for holes": {"bar": "missed, with an error in a change of 0.63 eV, where 0.5 was allowed and predicting no change gives 1.03", "least_change_taken_as_resolved": "0.65 eV"}}, "failed": {"barrier for electrons": "an error in a change of 1.63 eV, against a bar of 0.50 and 1.60 for predicting no change"}}, "known_limit": "Against 12 measured cases on GaN and SiC, ten of this method's conduction edges were within about 0.8 eV, as often high as low. MgO's was about 3 eV too low, and that of an oxide of Al and Ti 1.5 eV too high. So a change in the barrier for electrons between insulators was no better than predicting none.", "caveats": ["By our own rule, a cell is partly crystallised if its cations' strongest Bragg peak is over half a perfect crystal's. Glassy ones have 0.15 to 0.4 of it, and some lie between.", "The hybrid's gaps of these glasses can miss those of real films by about 2 eV either way. Silica's is 9.9 eV against a measured 8.9 (Afanas'ev and Stesmans, 2000), and MgO's barriers on GaN are 2.3 eV for holes and 0.1 for electrons, against a measured 1.2 and 2.8 (Supardan and colleagues, 2019)."], "against_photoemission": "This very pair wasn't compared. In the check's Ta₂O₅ on GaN, the insulator's conduction edge over the channel's valence edge is 0.78 eV above one group's measured value, and the barrier for holes is 0.44 eV above one group's measured value. This design may miss by another amount.", "quench_ps": 13.8, "partly_crystallised": false, "strongest_bragg_peak_of_the_cations": 0.307, "barriers_ev": {"electrons": 1.088, "holes": 1.416}, "r2scan_gap_at_one_k_point_ev": 2.425, "largest_force_left_ev_angstrom": 0.087, "structure_from_learned_potential": {"lattice_angstrom": [[9.567, 5.524, 0.0], [-9.567, 5.524, 0.0], [0.0, 0.0, 45.088]], "sites_fractional": [["Ga", 0.9998, 0.5002, 0.6238], ["Ga", 0.1665, 0.8383, 0.62], ["Ga", 0.0012, 0.0035, 0.623], ["Ga", 0.1665, 0.3385, 0.6251], ["Ga", 0.3334, 0.6739, 0.6219], ["Ga", 0.3353, 0.1686, 0.6206], ["Ga", 0.5036, 0.5045, 0.6242], ["Ga", 0.6641, 0.834, 0.6221], ["Ga", 0.501, 0.002, 0.6198], ["Ga", 0.6665, 0.335, 0.6223], ["Ga", 0.8335, 0.6674, 0.6223], ["Ga", 0.836, 0.1714, 0.6214], ["N", 0.1636, 0.6677, 0.6081], ["N", 0.335, 0.0022, 0.6066], ["N", 0.1674, 0.1727, 0.6089], ["N", 0.3351, 0.5043, 0.6104], ["N", 0.4998, 0.8352, 0.6066], ["N", 0.5013, 0.3377, 0.6085], ["N", 0.6675, 0.6685, 0.6083], ["N", 0.8336, 0.002, 0.6093], ["N", 0.6691, 0.1703, 0.6072], ["N", 0.8344, 0.5006, 0.6087], ["N", 0.9967, 0.8355, 0.6078], ["N", 0.0029, 0.3368, 0.6083], ["Ga", 0.166, 0.6662, 0.5648], ["Ga", 0.3337, 0.0002, 0.5638], ["Ga", 0.1664, 0.1679, 0.5652], ["Ga", 0.3336, 0.5001, 0.5658], ["Ga", 0.4999, 0.8332, 0.5641], ["Ga", 0.5006, 0.3344, 0.5649], ["Ga", 0.6665, 0.6665, 0.565], ["Ga", 0.8334, 0.0, 0.5651], ["Ga", 0.6673, 0.1675, 0.5643], ["Ga", 0.8339, 0.5, 0.5651], ["Ga", 0.9989, 0.8335, 0.5646], ["Ga", 0.0011, 0.3343, 0.565], ["N", 0.0, 0.5, 0.5505], ["N", 0.1667, 0.8333, 0.5505], ["N", 0.0, 0.0, 0.5505], ["N", 0.1667, 0.3333, 0.5505], ["N", 0.3333, 0.6667, 0.5505], ["N", 0.3333, 0.1667, 0.5505], ["N", 0.5, 0.5, 0.5505], ["N", 0.6667, 0.8333, 0.5505], ["N", 0.5, 0.0, 0.5505], ["N", 0.6667, 0.3333, 0.5505], ["N", 0.8333, 0.6667, 0.5505], ["N", 0.8333, 0.1667, 0.5505], ["Ga", 0.0, 0.5, 0.5071], ["Ga", 0.1667, 0.8333, 0.5071], ["Ga", 0.0, 0.0, 0.5071], ["Ga", 0.1667, 0.3333, 0.5071], ["Ga", 0.3333, 0.6667, 0.5071], ["Ga", 0.3333, 0.1667, 0.5071], ["Ga", 0.5, 0.5, 0.5071], ["Ga", 0.6667, 0.8333, 0.5071], ["Ga", 0.5, 0.0, 0.5071], ["Ga", 0.6667, 0.3333, 0.5071], ["Ga", 0.8333, 0.6667, 0.5071], ["Ga", 0.8333, 0.1667, 0.5071], ["N", 0.1667, 0.6667, 0.4929], ["N", 0.3333, 1.0, 0.4929], ["N", 0.1667, 0.1667, 0.4929], ["N", 0.3333, 0.5, 0.4929], ["N", 0.5, 0.8333, 0.4929], ["N", 0.5, 0.3333, 0.4929], ["N", 0.6667, 0.6667, 0.4929], ["N", 0.8333, 1.0, 0.4929], ["N", 0.6667, 0.1667, 0.4929], ["N", 0.8333, 0.5, 0.4929], ["N", 0.0, 0.8333, 0.4929], ["N", 1.0, 0.3333, 0.4929], ["Ga", 0.1667, 0.6667, 0.4495], ["Ga", 0.3333, 1.0, 0.4495], ["Ga", 0.1667, 0.1667, 0.4495], ["Ga", 0.3333, 0.5, 0.4495], ["Ga", 0.5, 0.8333, 0.4495], ["Ga", 0.5, 0.3333, 0.4495], ["Ga", 0.6667, 0.6667, 0.4495], ["Ga", 0.8333, 1.0, 0.4495], ["Ga", 0.6667, 0.1667, 0.4495], ["Ga", 0.8333, 0.5, 0.4495], ["Ga", 0.0, 0.8333, 0.4495], ["Ga", 1.0, 0.3333, 0.4495], ["N", 0.0, 0.5, 0.4353], ["N", 0.1667, 0.8333, 0.4353], ["N", 0.0, 0.0, 0.4353], ["N", 0.1667, 0.3333, 0.4353], ["N", 0.3333, 0.6667, 0.4353], ["N", 0.3333, 0.1667, 0.4353], ["N", 0.5, 0.5, 0.4353], ["N", 0.6667, 0.8333, 0.4353], ["N", 0.5, 0.0, 0.4353], ["N", 0.6667, 0.3333, 0.4353], ["N", 0.8333, 0.6667, 0.4353], ["N", 0.8333, 0.1667, 0.4353], ["Ga", 0.0, 0.5, 0.3919], ["Ga", 0.1667, 0.8333, 0.3919], ["Ga", 0.0, 0.0, 0.3919], ["Ga", 0.1667, 0.3333, 0.3919], ["Ga", 0.3333, 0.6667, 0.3919], ["Ga", 0.3333, 0.1667, 0.3919], ["Ga", 0.5, 0.5, 0.3919], ["Ga", 0.6667, 0.8333, 0.3919], ["Ga", 0.5, 0.0, 0.3919], ["Ga", 0.6667, 0.3333, 0.3919], ["Ga", 0.8333, 0.6667, 0.3919], ["Ga", 0.8333, 0.1667, 0.3919], ["N", 0.1667, 0.6667, 0.3777], ["N", 0.3333, 1.0, 0.3777], ["N", 0.1667, 0.1667, 0.3777], ["N", 0.3333, 0.5, 0.3777], ["N", 0.5, 0.8333, 0.3777], ["N", 0.5, 0.3333, 0.3777], ["N", 0.6667, 0.6667, 0.3777], ["N", 0.8333, 1.0, 0.3777], ["N", 0.6667, 0.1667, 0.3777], ["N", 0.8333, 0.5, 0.3777], ["N", 0.0, 0.8333, 0.3777], ["N", 1.0, 0.3333, 0.3777], ["H", 0.3333, 1.0, 0.3551], ["H", 0.1667, 0.1667, 0.3551], ["H", 0.3333, 0.5, 0.3551], ["H", 0.5, 0.8333, 0.3551], ["H", 0.6667, 0.6667, 0.3551], ["H", 0.6667, 0.1667, 0.3551], ["H", 0.8333, 0.5, 0.3551], ["H", 0.0, 0.8333, 0.3551], ["H", 1.0, 0.3333, 0.3551], ["Ga", 0.9987, 0.4988, 0.0004], ["Ga", 0.1629, 0.8324, 0.9974], ["Ga", 0.9998, 0.9987, 0.0015], ["Ga", 0.166, 0.3328, 1.0], ["Ga", 0.3269, 0.6651, 0.0021], ["Ga", 0.3322, 0.1694, 0.9979], ["Ga", 0.5008, 0.5015, 0.9999], ["Ga", 0.6612, 0.8301, 0.0022], ["Ga", 0.4971, 0.0017, 0.001], ["Ga", 0.6648, 0.3345, 0.9979], ["Ga", 0.8299, 0.6651, 0.001], ["Ga", 0.8372, 0.1651, 0.999], ["N", 0.1619, 0.6669, 0.0149], ["N", 0.33, 0.0016, 0.0129], ["N", 0.1676, 0.1672, 0.0145], ["N", 0.3325, 0.5001, 0.014], ["N", 0.4949, 0.8346, 0.0152], ["N", 0.4998, 0.3331, 0.0138], ["N", 0.6637, 0.666, 0.0153], ["N", 0.83, 0.9972, 0.0142], ["N", 0.6685, 0.1675, 0.0124], ["N", 0.8306, 0.4974, 0.014], ["N", 0.9974, 0.8312, 0.014], ["N", 0.0001, 0.3321, 0.0144], ["Ga", 0.1657, 0.6671, 0.0576], ["Ga", 0.3321, 0.0002, 0.0568], ["Ga", 0.1678, 0.1672, 0.0575], ["Ga", 0.3334, 0.4997, 0.0574], ["Ga", 0.4992, 0.8337, 0.0581], ["Ga", 0.5001, 0.3329, 0.057], ["Ga", 0.6662, 0.6661, 0.058], ["Ga", 0.8332, 0.0001, 0.0576], ["Ga", 0.6675, 0.1675, 0.0568], ["Ga", 0.8328, 0.4992, 0.0573], ["Ga", 0.0001, 0.8327, 0.0573], ["Ga", 0.0004, 0.3333, 0.0575], ["N", 0.0, 0.5, 0.0718], ["N", 0.1667, 0.8333, 0.0718], ["N", 0.0, 0.0, 0.0718], ["N", 0.1667, 0.3333, 0.0718], ["N", 0.3333, 0.6667, 0.0718], ["N", 0.3333, 0.1667, 0.0718], ["N", 0.5, 0.5, 0.0718], ["N", 0.6667, 0.8333, 0.0718], ["N", 0.5, 0.0, 0.0718], ["N", 0.6667, 0.3333, 0.0718], ["N", 0.8333, 0.6667, 0.0718], ["N", 0.8333, 0.1667, 0.0718], ["Ga", 0.0, 0.5, 0.1152], ["Ga", 0.1667, 0.8333, 0.1152], ["Ga", 0.0, 0.0, 0.1152], ["Ga", 0.1667, 0.3333, 0.1152], ["Ga", 0.3333, 0.6667, 0.1152], ["Ga", 0.3333, 0.1667, 0.1152], ["Ga", 0.5, 0.5, 0.1152], ["Ga", 0.6667, 0.8333, 0.1152], ["Ga", 0.5, 0.0, 0.1152], ["Ga", 0.6667, 0.3333, 0.1152], ["Ga", 0.8333, 0.6667, 0.1152], ["Ga", 0.8333, 0.1667, 0.1152], ["N", 0.1667, 0.6667, 0.1294], ["N", 0.3333, 1.0, 0.1294], ["N", 0.1667, 0.1667, 0.1294], ["N", 0.3333, 0.5, 0.1294], ["N", 0.5, 0.8333, 0.1294], ["N", 0.5, 0.3333, 0.1294], ["N", 0.6667, 0.6667, 0.1294], ["N", 0.8333, 1.0, 0.1294], ["N", 0.6667, 0.1667, 0.1294], ["N", 0.8333, 0.5, 0.1294], ["N", 0.0, 0.8333, 0.1294], ["N", 1.0, 0.3333, 0.1294], ["Ga", 0.1667, 0.6667, 0.1728], ["Ga", 0.3333, 1.0, 0.1728], ["Ga", 0.1667, 0.1667, 0.1728], ["Ga", 0.3333, 0.5, 0.1728], ["Ga", 0.5, 0.8333, 0.1728], ["Ga", 0.5, 0.3333, 0.1728], ["Ga", 0.6667, 0.6667, 0.1728], ["Ga", 0.8333, 1.0, 0.1728], ["Ga", 0.6667, 0.1667, 0.1728], ["Ga", 0.8333, 0.5, 0.1728], ["Ga", 0.0, 0.8333, 0.1728], ["Ga", 1.0, 0.3333, 0.1728], ["N", 0.0, 0.5, 0.187], ["N", 0.1667, 0.8333, 0.187], ["N", 0.0, 0.0, 0.187], ["N", 0.1667, 0.3333, 0.187], ["N", 0.3333, 0.6667, 0.187], ["N", 0.3333, 0.1667, 0.187], ["N", 0.5, 0.5, 0.187], ["N", 0.6667, 0.8333, 0.187], ["N", 0.5, 0.0, 0.187], ["N", 0.6667, 0.3333, 0.187], ["N", 0.8333, 0.6667, 0.187], ["N", 0.8333, 0.1667, 0.187], ["Ga", 0.0, 0.5, 0.2304], ["Ga", 0.1667, 0.8333, 0.2304], ["Ga", 0.0, 0.0, 0.2304], ["Ga", 0.1667, 0.3333, 0.2304], ["Ga", 0.3333, 0.6667, 0.2304], ["Ga", 0.3333, 0.1667, 0.2304], ["Ga", 0.5, 0.5, 0.2304], ["Ga", 0.6667, 0.8333, 0.2304], ["Ga", 0.5, 0.0, 0.2304], ["Ga", 0.6667, 0.3333, 0.2304], ["Ga", 0.8333, 0.6667, 0.2304], ["Ga", 0.8333, 0.1667, 0.2304], ["N", 0.1667, 0.6667, 0.2446], ["N", 0.3333, 1.0, 0.2446], ["N", 0.1667, 0.1667, 0.2446], ["N", 0.3333, 0.5, 0.2446], ["N", 0.5, 0.8333, 0.2446], ["N", 0.5, 0.3333, 0.2446], ["N", 0.6667, 0.6667, 0.2446], ["N", 0.8333, 1.0, 0.2446], ["N", 0.6667, 0.1667, 0.2446], ["N", 0.8333, 0.5, 0.2446], ["N", 0.0, 0.8333, 0.2446], ["N", 1.0, 0.3333, 0.2446], ["H", 0.3333, 1.0, 0.2672], ["H", 0.1667, 0.1667, 0.2672], ["H", 0.3333, 0.5, 0.2672], ["H", 0.5, 0.8333, 0.2672], ["H", 0.6667, 0.6667, 0.2672], ["H", 0.6667, 0.1667, 0.2672], ["H", 0.8333, 0.5, 0.2672], ["H", 0.0, 0.8333, 0.2672], ["H", 1.0, 0.3333, 0.2672], ["O", 0.1387, 0.258, 0.7894], ["Ta", 0.7894, 0.8283, 0.7545], ["O", 0.4421, 0.0599, 0.8813], ["O", 0.6121, 0.8075, 0.9624], ["Lu", 0.1509, 0.5162, 0.7647], ["O", 0.3583, 0.5037, 0.909], ["Lu", 0.1574, 0.7018, 0.6885], ["Ta", 0.2128, 0.2718, 0.8264], ["O", 0.0105, 0.1689, 0.8434], ["O", 0.6846, 0.6787, 0.9057], ["O", 0.241, 0.1724, 0.7125], ["Ta", 0.6697, 0.1655, 0.6833], ["O", 0.1769, 0.3212, 0.9587], ["O", 0.3177, 0.4556, 0.7513], ["O", 0.0097, 0.0243, 0.9615], ["O", 0.6533, 0.8498, 0.8129], ["Ta", 0.6835, 0.5303, 0.9299], ["Lu", 0.4411, 0.1356, 0.8002], ["Lu", 0.3224, 0.4068, 0.7024], ["Ta", 0.2847, 0.8953, 0.7485], ["O", 0.0211, 0.4261, 0.8262], ["O", 0.3921, 0.4399, 0.8167], ["O", 0.0004, 0.4897, 0.9598], ["O", 0.9373, 0.4011, 0.7752], ["Ta", 0.7214, 0.8509, 0.8879], ["O", 0.1897, 0.7272, 0.7674], ["Ta", 0.8353, 0.9865, 0.8245], ["Ta", 0.4619, 0.7835, 0.8247], ["O", 0.8248, 0.5123, 0.9131], ["O", 0.3524, 0.8302, 0.7149], ["Lu", 0.8396, 0.3325, 0.9318], ["O", 0.2515, 0.0326, 0.7684], ["O", 0.7675, 0.501, 0.7211], ["Ta", 0.4946, 0.8084, 0.6892], ["Lu", 0.1251, 0.1248, 0.7525], ["O", 0.8757, 0.9808, 0.9096], ["O", 0.0236, 0.013, 0.6642], ["O", 0.0812, 0.2779, 0.7219], ["O", 0.676, 0.2784, 0.7749], ["O", 0.787, 0.6383, 0.9615], ["O", 0.6555, 0.6387, 0.7724], ["O", 0.6259, 0.8132, 0.6617], ["O", 0.8028, 0.1343, 0.8003], ["O", 0.7237, 0.7268, 0.7159], ["Ta", 0.3386, 0.3479, 0.933], ["O", 0.7106, 0.0053, 0.8597], ["O", 0.5156, 0.4228, 0.718], ["O", 0.4855, 0.3457, 0.7731], ["O", 0.1036, 0.5203, 0.7178], ["O", 0.179, 0.2021, 0.9117], ["Ta", 0.8301, 0.311, 0.8087], ["O", 0.8373, 0.8664, 0.8541], ["O", 0.1578, 0.3541, 0.6668], ["O", 0.6622, 0.33, 0.9562], ["O", 0.4916, 0.9932, 0.9574], ["O", 0.5048, 0.3588, 0.9124], ["O", 0.4064, 0.6622, 0.7898], ["O", 0.813, 0.642, 0.6631], ["Ta", 0.4605, 0.5176, 0.7793], ["O", 0.3314, 0.7189, 0.6619], ["Ta", 0.3136, 0.6016, 0.8796], ["O", 0.6907, 0.9135, 0.7556], ["O", 0.676, 0.1989, 0.9023], ["O", 0.3338, 0.7418, 0.9075], ["O", 0.3493, 0.1943, 0.9568], ["O", 0.0149, 0.5008, 0.665], ["Ta", 0.6133, 0.1151, 0.8636], ["O", 0.1592, 0.8566, 0.6603], ["O", 0.5305, 0.0117, 0.6604], ["O", 0.8721, 0.1772, 0.958], ["O", 0.3268, 0.1425, 0.6609], ["O", 0.5155, 0.5026, 0.6656], ["Ta", 0.0049, 0.1409, 0.9331], ["O", 0.4952, 0.4873, 0.959], ["O", 0.5998, 0.8995, 0.9085], ["O", 0.6235, 0.2328, 0.8298], ["O", 0.5117, 0.7222, 0.8628], ["O", 0.4727, 0.9568, 0.828], ["O", 0.8424, 0.1997, 0.6629], ["O", 0.4456, 0.6428, 0.7071], ["Ta", 0.175, 0.0225, 0.684], ["O", 0.5684, 0.1953, 0.7195], ["O", 0.8253, 0.26, 0.7146], ["O", 0.2198, 0.3992, 0.8597], ["Lu", 0.6815, 0.0978, 0.7509], ["O", 0.2851, 0.1567, 0.8269], ["O", 0.9545, 0.9483, 0.7351], ["Ta", 0.0188, 0.3443, 0.8652], ["Lu", 0.4857, 0.157, 0.9252], ["O", 0.6592, 0.3108, 0.6634], ["O", 0.4675, 0.9975, 0.7667], ["Ta", 0.0071, 0.3499, 0.6946], ["O", 0.6271, 0.9935, 0.708], ["O", 0.8254, 0.2758, 0.8551], ["O", 0.9068, 0.936, 0.7919], ["O", 0.2815, 0.6656, 0.8421], ["O", 0.1586, 0.8868, 0.7158], ["O", 0.9622, 0.2612, 0.9043], ["O", 0.3165, 0.6788, 0.9609], ["Lu", 0.1324, 0.6585, 0.9333], ["Ta", 0.4817, 0.8298, 0.9415], ["O", 0.1536, 0.8198, 0.9576], ["Ta", 0.6778, 0.5736, 0.6926], ["Ta", 0.6162, 0.3555, 0.7416], ["O", 0.1076, 0.5217, 0.8882]]}, "structure_after_r2scan": {"lattice_angstrom": [[9.567, 5.524, 0.0], [-9.567, 5.524, 0.0], [0.0, 0.0, 45.088]], "sites_fractional": [["Ga", 0.0006, 0.4991, 0.6241], ["Ga", 0.1668, 0.8368, 0.62], ["Ga", 0.002, 0.0022, 0.6231], ["Ga", 0.1674, 0.3372, 0.6249], ["Ga", 0.3346, 0.673, 0.622], ["Ga", 0.3355, 0.1669, 0.6205], ["Ga", 0.5039, 0.503, 0.6244], ["Ga", 0.665, 0.8327, 0.622], ["Ga", 0.5016, 0.0009, 0.62], ["Ga", 0.6669, 0.3335, 0.6224], ["Ga", 0.8338, 0.666, 0.6221], ["Ga", 0.8366, 0.1706, 0.6215], ["N", 0.1647, 0.6667, 0.6082], ["N", 0.3356, 0.0007, 0.6065], ["N", 0.1679, 0.1714, 0.6088], ["N", 0.3358, 0.5034, 0.6103], ["N", 0.5008, 0.8345, 0.6067], ["N", 0.5018, 0.3362, 0.6085], ["N", 0.6676, 0.667, 0.6082], ["N", 0.8345, 0.0013, 0.6093], ["N", 0.6697, 0.1691, 0.6072], ["N", 0.8351, 0.4993, 0.6087], ["N", 0.9972, 0.8345, 0.6077], ["N", 0.0036, 0.3359, 0.6083], ["Ga", 0.1661, 0.666, 0.5649], ["Ga", 0.3339, 0.0, 0.5639], ["Ga", 0.1665, 0.1678, 0.5652], ["Ga", 0.3337, 0.5001, 0.5659], ["Ga", 0.5, 0.8332, 0.5642], ["Ga", 0.5007, 0.3344, 0.565], ["Ga", 0.6665, 0.6663, 0.565], ["Ga", 0.8335, 0.0001, 0.5652], ["Ga", 0.6673, 0.1673, 0.5644], ["Ga", 0.834, 0.4998, 0.5652], ["Ga", 0.9989, 0.8334, 0.5646], ["Ga", 0.0011, 0.3343, 0.5651], ["N", 0.0, 0.5, 0.5505], ["N", 0.1667, 0.8333, 0.5505], ["N", 0.0, 0.0, 0.5505], ["N", 0.1667, 0.3333, 0.5505], ["N", 0.3333, 0.6667, 0.5505], ["N", 0.3333, 0.1667, 0.5505], ["N", 0.5, 0.5, 0.5505], ["N", 0.6667, 0.8333, 0.5505], ["N", 0.5, 0.0, 0.5505], ["N", 0.6667, 0.3333, 0.5505], ["N", 0.8333, 0.6667, 0.5505], ["N", 0.8333, 0.1667, 0.5505], ["Ga", 0.0, 0.5, 0.5071], ["Ga", 0.1667, 0.8333, 0.5071], ["Ga", 0.0, 0.0, 0.5071], ["Ga", 0.1667, 0.3333, 0.5071], ["Ga", 0.3333, 0.6667, 0.5071], ["Ga", 0.3333, 0.1667, 0.5071], ["Ga", 0.5, 0.5, 0.5071], ["Ga", 0.6667, 0.8333, 0.5071], ["Ga", 0.5, 0.0, 0.5071], ["Ga", 0.6667, 0.3333, 0.5071], ["Ga", 0.8333, 0.6667, 0.5071], ["Ga", 0.8333, 0.1667, 0.5071], ["N", 0.1667, 0.6667, 0.4929], ["N", 0.3333, 1.0, 0.4929], ["N", 0.1667, 0.1667, 0.4929], ["N", 0.3333, 0.5, 0.4929], ["N", 0.5, 0.8333, 0.4929], ["N", 0.5, 0.3333, 0.4929], ["N", 0.6667, 0.6667, 0.4929], ["N", 0.8333, 1.0, 0.4929], ["N", 0.6667, 0.1667, 0.4929], ["N", 0.8333, 0.5, 0.4929], ["N", 0.0, 0.8333, 0.4929], ["N", 1.0, 0.3333, 0.4929], ["Ga", 0.1667, 0.6667, 0.4495], ["Ga", 0.3333, 1.0, 0.4495], ["Ga", 0.1667, 0.1667, 0.4495], ["Ga", 0.3333, 0.5, 0.4495], ["Ga", 0.5, 0.8333, 0.4495], ["Ga", 0.5, 0.3333, 0.4495], ["Ga", 0.6667, 0.6667, 0.4495], ["Ga", 0.8333, 1.0, 0.4495], ["Ga", 0.6667, 0.1667, 0.4495], ["Ga", 0.8333, 0.5, 0.4495], ["Ga", 0.0, 0.8333, 0.4495], ["Ga", 1.0, 0.3333, 0.4495], ["N", 0.0, 0.5, 0.4353], ["N", 0.1667, 0.8333, 0.4353], ["N", 0.0, 0.0, 0.4353], ["N", 0.1667, 0.3333, 0.4353], ["N", 0.3333, 0.6667, 0.4353], ["N", 0.3333, 0.1667, 0.4353], ["N", 0.5, 0.5, 0.4353], ["N", 0.6667, 0.8333, 0.4353], ["N", 0.5, 0.0, 0.4353], ["N", 0.6667, 0.3333, 0.4353], ["N", 0.8333, 0.6667, 0.4353], ["N", 0.8333, 0.1667, 0.4353], ["Ga", 0.0, 0.5, 0.3919], ["Ga", 0.1667, 0.8333, 0.3919], ["Ga", 0.0, 0.0, 0.3919], ["Ga", 0.1667, 0.3333, 0.3919], ["Ga", 0.3333, 0.6667, 0.3919], ["Ga", 0.3333, 0.1667, 0.3919], ["Ga", 0.5, 0.5, 0.3919], ["Ga", 0.6667, 0.8333, 0.3919], ["Ga", 0.5, 0.0, 0.3919], ["Ga", 0.6667, 0.3333, 0.3919], ["Ga", 0.8333, 0.6667, 0.3919], ["Ga", 0.8333, 0.1667, 0.3919], ["N", 0.1667, 0.6667, 0.3777], ["N", 0.3333, 1.0, 0.3777], ["N", 0.1667, 0.1667, 0.3777], ["N", 0.3333, 0.5, 0.3777], ["N", 0.5, 0.8333, 0.3777], ["N", 0.5, 0.3333, 0.3777], ["N", 0.6667, 0.6667, 0.3777], ["N", 0.8333, 1.0, 0.3777], ["N", 0.6667, 0.1667, 0.3777], ["N", 0.8333, 0.5, 0.3777], ["N", 0.0, 0.8333, 0.3777], ["N", 1.0, 0.3333, 0.3777], ["H", 0.3333, 1.0, 0.3551], ["H", 0.1667, 0.1667, 0.3551], ["H", 0.3333, 0.5, 0.3551], ["H", 0.5, 0.8333, 0.3551], ["H", 0.6667, 0.6667, 0.3551], ["H", 0.6667, 0.1667, 0.3551], ["H", 0.8333, 0.5, 0.3551], ["H", 0.0, 0.8333, 0.3551], ["H", 1.0, 0.3333, 0.3551], ["Ga", 0.9999, 0.4982, 0.0003], ["Ga", 0.1642, 0.8318, 0.9974], ["Ga", 0.0008, 0.9979, 0.0015], ["Ga", 0.167, 0.3317, 0.0], ["Ga", 0.3281, 0.6644, 0.002], ["Ga", 0.3333, 0.1683, 0.9981], ["Ga", 0.5013, 0.5, 1.0], ["Ga", 0.6625, 0.8292, 0.0022], ["Ga", 0.4983, 0.0008, 0.001], ["Ga", 0.6659, 0.3334, 0.998], ["Ga", 0.8303, 0.6637, 0.0008], ["Ga", 0.8386, 0.1644, 0.999], ["N", 0.1632, 0.6662, 0.0148], ["N", 0.3314, 0.0008, 0.0129], ["N", 0.1686, 0.1664, 0.0145], ["N", 0.3335, 0.4994, 0.014], ["N", 0.4963, 0.834, 0.0152], ["N", 0.501, 0.3323, 0.0138], ["N", 0.6645, 0.665, 0.0152], ["N", 0.8312, 0.9966, 0.0142], ["N", 0.6697, 0.1666, 0.0124], ["N", 0.8319, 0.4965, 0.014], ["N", 0.9983, 0.83, 0.0139], ["N", 0.0013, 0.3316, 0.0143], ["Ga", 0.1657, 0.667, 0.0575], ["Ga", 0.3323, 0.0001, 0.0568], ["Ga", 0.1679, 0.1672, 0.0575], ["Ga", 0.3334, 0.4996, 0.0574], ["Ga", 0.4992, 0.8336, 0.0581], ["Ga", 0.5002, 0.3328, 0.057], ["Ga", 0.6663, 0.666, 0.058], ["Ga", 0.8333, 0.0001, 0.0576], ["Ga", 0.6676, 0.1674, 0.0567], ["Ga", 0.8329, 0.4991, 0.0572], ["Ga", 0.0001, 0.8325, 0.0572], ["Ga", 0.0005, 0.3334, 0.0574], ["N", 0.0, 0.5, 0.0718], ["N", 0.1667, 0.8333, 0.0718], ["N", 0.0, 0.0, 0.0718], ["N", 0.1667, 0.3333, 0.0718], ["N", 0.3333, 0.6667, 0.0718], ["N", 0.3333, 0.1667, 0.0718], ["N", 0.5, 0.5, 0.0718], ["N", 0.6667, 0.8333, 0.0718], ["N", 0.5, 0.0, 0.0718], ["N", 0.6667, 0.3333, 0.0718], ["N", 0.8333, 0.6667, 0.0718], ["N", 0.8333, 0.1667, 0.0718], ["Ga", 0.0, 0.5, 0.1152], ["Ga", 0.1667, 0.8333, 0.1152], ["Ga", 0.0, 0.0, 0.1152], ["Ga", 0.1667, 0.3333, 0.1152], ["Ga", 0.3333, 0.6667, 0.1152], ["Ga", 0.3333, 0.1667, 0.1152], ["Ga", 0.5, 0.5, 0.1152], ["Ga", 0.6667, 0.8333, 0.1152], ["Ga", 0.5, 0.0, 0.1152], ["Ga", 0.6667, 0.3333, 0.1152], ["Ga", 0.8333, 0.6667, 0.1152], ["Ga", 0.8333, 0.1667, 0.1152], ["N", 0.1667, 0.6667, 0.1294], ["N", 0.3333, 1.0, 0.1294], ["N", 0.1667, 0.1667, 0.1294], ["N", 0.3333, 0.5, 0.1294], ["N", 0.5, 0.8333, 0.1294], ["N", 0.5, 0.3333, 0.1294], ["N", 0.6667, 0.6667, 0.1294], ["N", 0.8333, 1.0, 0.1294], ["N", 0.6667, 0.1667, 0.1294], ["N", 0.8333, 0.5, 0.1294], ["N", 0.0, 0.8333, 0.1294], ["N", 1.0, 0.3333, 0.1294], ["Ga", 0.1667, 0.6667, 0.1728], ["Ga", 0.3333, 1.0, 0.1728], ["Ga", 0.1667, 0.1667, 0.1728], ["Ga", 0.3333, 0.5, 0.1728], ["Ga", 0.5, 0.8333, 0.1728], ["Ga", 0.5, 0.3333, 0.1728], ["Ga", 0.6667, 0.6667, 0.1728], ["Ga", 0.8333, 1.0, 0.1728], ["Ga", 0.6667, 0.1667, 0.1728], ["Ga", 0.8333, 0.5, 0.1728], ["Ga", 0.0, 0.8333, 0.1728], ["Ga", 1.0, 0.3333, 0.1728], ["N", 0.0, 0.5, 0.187], ["N", 0.1667, 0.8333, 0.187], ["N", 0.0, 0.0, 0.187], ["N", 0.1667, 0.3333, 0.187], ["N", 0.3333, 0.6667, 0.187], ["N", 0.3333, 0.1667, 0.187], ["N", 0.5, 0.5, 0.187], ["N", 0.6667, 0.8333, 0.187], ["N", 0.5, 0.0, 0.187], ["N", 0.6667, 0.3333, 0.187], ["N", 0.8333, 0.6667, 0.187], ["N", 0.8333, 0.1667, 0.187], ["Ga", 0.0, 0.5, 0.2304], ["Ga", 0.1667, 0.8333, 0.2304], ["Ga", 0.0, 0.0, 0.2304], ["Ga", 0.1667, 0.3333, 0.2304], ["Ga", 0.3333, 0.6667, 0.2304], ["Ga", 0.3333, 0.1667, 0.2304], ["Ga", 0.5, 0.5, 0.2304], ["Ga", 0.6667, 0.8333, 0.2304], ["Ga", 0.5, 0.0, 0.2304], ["Ga", 0.6667, 0.3333, 0.2304], ["Ga", 0.8333, 0.6667, 0.2304], ["Ga", 0.8333, 0.1667, 0.2304], ["N", 0.1667, 0.6667, 0.2446], ["N", 0.3333, 1.0, 0.2446], ["N", 0.1667, 0.1667, 0.2446], ["N", 0.3333, 0.5, 0.2446], ["N", 0.5, 0.8333, 0.2446], ["N", 0.5, 0.3333, 0.2446], ["N", 0.6667, 0.6667, 0.2446], ["N", 0.8333, 1.0, 0.2446], ["N", 0.6667, 0.1667, 0.2446], ["N", 0.8333, 0.5, 0.2446], ["N", 0.0, 0.8333, 0.2446], ["N", 1.0, 0.3333, 0.2446], ["H", 0.3333, 1.0, 0.2672], ["H", 0.1667, 0.1667, 0.2672], ["H", 0.3333, 0.5, 0.2672], ["H", 0.5, 0.8333, 0.2672], ["H", 0.6667, 0.6667, 0.2672], ["H", 0.6667, 0.1667, 0.2672], ["H", 0.8333, 0.5, 0.2672], ["H", 0.0, 0.8333, 0.2672], ["H", 1.0, 0.3333, 0.2672], ["O", 0.1456, 0.2537, 0.7901], ["Ta", 0.7962, 0.8249, 0.7551], ["O", 0.4447, 0.0507, 0.882], ["O", 0.6159, 0.8069, 0.9624], ["Lu", 0.1576, 0.5137, 0.765], ["O", 0.3593, 0.4979, 0.909], ["Lu", 0.1614, 0.6983, 0.6889], ["Ta", 0.2196, 0.2666, 0.827], ["O", 0.0151, 0.1633, 0.8436], ["O", 0.6845, 0.6724, 0.906], ["O", 0.2453, 0.1699, 0.7119], ["Ta", 0.6709, 0.1634, 0.6834], ["O", 0.1791, 0.3196, 0.9589], ["O", 0.3194, 0.4474, 0.7509], ["O", 0.0109, 0.0199, 0.9615], ["O", 0.6563, 0.8443, 0.813], ["Ta", 0.6839, 0.524, 0.93], ["Lu", 0.4455, 0.1313, 0.7999], ["Lu", 0.3272, 0.4045, 0.7021], ["Ta", 0.2887, 0.8913, 0.7486], ["O", 0.0232, 0.4211, 0.8265], ["O", 0.3987, 0.4352, 0.8166], ["O", 0.004, 0.4905, 0.9595], ["O", 0.9435, 0.3975, 0.7754], ["Ta", 0.7212, 0.8435, 0.8879], ["O", 0.1924, 0.7238, 0.7676], ["Ta", 0.8383, 0.9813, 0.8249], ["Ta", 0.4649, 0.7787, 0.8242], ["O", 0.824, 0.5067, 0.9126], ["O", 0.3565, 0.8263, 0.7149], ["Lu", 0.8437, 0.3309, 0.9317], ["O", 0.2566, 0.0293, 0.7683], ["O", 0.7707, 0.4994, 0.7207], ["Ta", 0.4995, 0.8061, 0.6894], ["Lu", 0.1332, 0.1253, 0.7522], ["O", 0.8753, 0.9755, 0.9098], ["O", 0.0253, 0.0099, 0.6641], ["O", 0.0808, 0.2701, 0.7217], ["O", 0.6806, 0.2744, 0.775], ["O", 0.788, 0.6331, 0.9614], ["O", 0.6581, 0.6326, 0.7722], ["O", 0.6291, 0.8112, 0.6616], ["O", 0.8091, 0.1308, 0.8002], ["O", 0.7316, 0.7267, 0.716], ["Ta", 0.3383, 0.3436, 0.9333], ["O", 0.7112, 0.9986, 0.8595], ["O", 0.5199, 0.4196, 0.7179], ["O", 0.4872, 0.3382, 0.7727], ["O", 0.1113, 0.5162, 0.7179], ["O", 0.1793, 0.1964, 0.9119], ["Ta", 0.8336, 0.3063, 0.8089], ["O", 0.8391, 0.8609, 0.8546], ["O", 0.1595, 0.3505, 0.6665], ["O", 0.665, 0.3272, 0.9562], ["O", 0.4947, 0.9916, 0.9575], ["O", 0.5048, 0.3541, 0.9126], ["O", 0.4074, 0.655, 0.7893], ["O", 0.8121, 0.6401, 0.6627], ["Ta", 0.4635, 0.5112, 0.779], ["O", 0.335, 0.7151, 0.6622], ["Ta", 0.3178, 0.5979, 0.8796], ["O", 0.6985, 0.9113, 0.7555], ["O", 0.6798, 0.1993, 0.902], ["O", 0.3383, 0.7382, 0.9074], ["O", 0.3504, 0.1899, 0.9569], ["O", 0.0174, 0.4989, 0.6652], ["Ta", 0.6166, 0.1102, 0.864], ["O", 0.1582, 0.8509, 0.6602], ["O", 0.5318, 0.0096, 0.6606], ["O", 0.8736, 0.1747, 0.9581], ["O", 0.3271, 0.1366, 0.6605], ["O", 0.514, 0.4965, 0.6657], ["Ta", 0.0045, 0.1348, 0.933], ["O", 0.4956, 0.4836, 0.9591], ["O", 0.6021, 0.8973, 0.9083], ["O", 0.6263, 0.2284, 0.8304], ["O", 0.5152, 0.7163, 0.8627], ["O", 0.4746, 0.9515, 0.8268], ["O", 0.8438, 0.1974, 0.663], ["O", 0.4537, 0.6411, 0.7074], ["Ta", 0.1762, 0.0181, 0.6838], ["O", 0.5704, 0.192, 0.7194], ["O", 0.8273, 0.2575, 0.7147], ["O", 0.2246, 0.3964, 0.8593], ["Lu", 0.6869, 0.0944, 0.7508], ["O", 0.2925, 0.1519, 0.8275], ["O", 0.9618, 0.9458, 0.7359], ["Ta", 0.0229, 0.3384, 0.8651], ["Lu", 0.4878, 0.1538, 0.9253], ["O", 0.6614, 0.3083, 0.6632], ["O", 0.4726, 0.9938, 0.766], ["Ta", 0.0094, 0.3454, 0.6947], ["O", 0.6317, 0.9909, 0.7079], ["O", 0.8291, 0.2666, 0.8546], ["O", 0.9083, 0.9264, 0.7929], ["O", 0.2859, 0.6618, 0.8419], ["O", 0.1641, 0.8839, 0.7157], ["O", 0.964, 0.2569, 0.9044], ["O", 0.3199, 0.6772, 0.9608], ["Lu", 0.1378, 0.6591, 0.9331], ["Ta", 0.4855, 0.8284, 0.9416], ["O", 0.16, 0.8205, 0.9576], ["Ta", 0.6804, 0.5725, 0.6928], ["Ta", 0.6211, 0.3527, 0.7417], ["O", 0.1114, 0.5167, 0.8877]]}, "definitions": "The barrier for holes is the channel's valence edge less the insulator's, and that for electrons is the insulator's conduction edge less the channel's. By our own rule, the glass's valence edge passes over one filled level for every 20 anions, which in oxides usually puts it 0.2 to 0.7 eV under the highest, and with nitrogen can put it further. Its conduction edge passes over up to as many empty levels that are spread over fewer than ten atoms.", "run_times": ["r²SCAN and HSE06 on the channel's crystal (4 atoms): 11 s on 16 vCPUs (Intel Xeon).", "melt, quench and vibrations of the glass with PET-MAD, 6 runs (96 atoms): 981 to 3,598 s each on 4 vCPUs (AMD EPYC, Intel Xeon).", "r²SCAN relaxation of the glass in the DFT code, 6 runs (96 atoms): 207 to 634 s each on 16 vCPUs (AMD EPYC, Intel Xeon).", "levels of the glass in the DFT code, once with HSE06 and twice with dielectric-dependent PBE0, 6 runs (96 atoms): 291 to 834 s each on 16 vCPUs (AMD EPYC, Intel Xeon).", "melt and quench of the insulator on the channel with PET-MAD, 10 runs (273 atoms): 952 to 2,759 s each on 16 vCPUs (AMD EPYC, Intel Xeon).", "r²SCAN relaxation of the stack in the DFT code, 10 runs (363 atoms): 328 to 867 s each on 16 vCPUs (Intel Xeon)."]}